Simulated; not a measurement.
{"formula": "V2O3(OH)2", "space_group": "C2/m", "property": "infrared spectrum", "method": {"name": "r²SCAN+U+rVV10 (U = 1 eV on V), from the harmonic vibrations at Γ and the Born charges, with those charges from Berry phases, and with the electronic permittivity in HSE06", "program": "dft", "known_error": "In our tests of r²SCAN on 200 measured infrared and Raman lines of 41 crystals, half of the frequencies were within 1.6% and nine in ten within 7%, soft ones worst, but no intensity was compared with a measurement; none of those tests was on a magnet."}, "notes": ["In our tests HSE06's electronic permittivity was 5% below the measured one in MnO, and 7 to 25% below PBEsol+U's in four oxides.", "By symmetry, the optical modes are 8Ag + 4Bg, seen in Raman spectra alone; and 4Au + 8Bu, seen in infrared spectra alone.", "Only a few kinds of bond are examined in naming a mode's motion, so it may also stretch others.", "The lines are at their harmonic, transverse frequencies. Stability away from Γ wasn't calculated. Intensities are areas, averaged over directions and for a mole of the formula as it's written. A relative one has the largest as 100, and is null where symmetry forbids the line. Brackets give the direction of the field that is absorbed. Only the main shares of the kinetic energy are given.", "The remaining notes are on the crystal's structure and ground state.", "r²SCAN+U+rVV10 can choose the wrong magnetic order, or give one to a crystal that really has none.", "A U can give moments to a compound with one d electron that really has none, as it does the metal SrVO₃, and VO₂, whose ions really pair."], "caution": "Some of these results are doubtful; see the notes after them.", "values": {"infrared_active_lines": 12, "strongest_line_cm-1": 2922, "its_intensity_km_per_mol": 10419, "total_intensity_km_per_mol": 23385, "highest_polar_longitudinal_frequency_cm-1": 3189, "lines": [{"frequency_cm-1": 153, "symmetry": "Bg", "relative_intensity": null, "raman_active": true, "kinetic_energy": "V 83%, O 16%"}, {"frequency_cm-1": 179, "symmetry": "Ag", "relative_intensity": null, "raman_active": true, "kinetic_energy": "O 49%, V 49%"}, {"frequency_cm-1": 185, "symmetry": "Bu (⊥ b)", "relative_intensity": 2, "raman_active": false, "kinetic_energy": "O 92%"}, {"frequency_cm-1": 215, "symmetry": "Bu (⊥ b)", "relative_intensity": 40, "raman_active": false, "kinetic_energy": "O 61%, V 38%", "motion": "stretches V–O"}, {"frequency_cm-1": 221, "symmetry": "Au (∥ b)", "relative_intensity": 11, "raman_active": false, "kinetic_energy": "O 76%, V 24%"}, {"frequency_cm-1": 235, "symmetry": "Ag", "relative_intensity": null, "raman_active": true, "kinetic_energy": "O 79%, V 18%", "motion": "shifts OH groups"}, {"frequency_cm-1": 361, "symmetry": "Bu (⊥ b)", "relative_intensity": 23, "raman_active": false, "kinetic_energy": "O 94%", "motion": "stretches V–O"}, {"frequency_cm-1": 387, "symmetry": "Au (∥ b)", "relative_intensity": 15, "raman_active": false, "kinetic_energy": "O 77%, V 19%", "motion": "stretches V–O"}, {"frequency_cm-1": 406, "symmetry": "Ag", "relative_intensity": null, "raman_active": true, "kinetic_energy": "V 64%, O 36%", "motion": "stretches V–O"}, {"frequency_cm-1": 438, "symmetry": "Bg", "relative_intensity": null, "raman_active": true, "kinetic_energy": "O 79%", "motion": "shifts OH groups"}, {"frequency_cm-1": 459, "symmetry": "Au (∥ b)", "relative_intensity": 0, "raman_active": false, "kinetic_energy": "O 97%", "motion": "shifts OH groups"}, {"frequency_cm-1": 493, "symmetry": "Bu (⊥ b)", "relative_intensity": 8, "raman_active": false, "kinetic_energy": "O 82%, V 16%", "motion": "stretches V–O"}, {"frequency_cm-1": 493, "symmetry": "Ag", "relative_intensity": null, "raman_active": true, "kinetic_energy": "O 48%, V 45%"}, {"frequency_cm-1": 497, "symmetry": "Bg", "relative_intensity": null, "raman_active": true, "kinetic_energy": "O 98%", "motion": "stretches V–O"}, {"frequency_cm-1": 566, "symmetry": "Ag", "relative_intensity": null, "raman_active": true, "kinetic_energy": "O 92%", "motion": "stretches V–O"}, {"frequency_cm-1": 621, "symmetry": "Bu (⊥ b)", "relative_intensity": 0, "raman_active": false, "kinetic_energy": "O 71%, V 21%", "motion": "shifts OH groups"}, {"frequency_cm-1": 655, "symmetry": "Ag", "relative_intensity": null, "raman_active": true, "kinetic_energy": "O 79%", "motion": "shifts OH groups"}, {"frequency_cm-1": 759, "symmetry": "Bu (⊥ b)", "relative_intensity": 18, "raman_active": false, "kinetic_energy": "H 71%, O 27%", "motion": "turns OH groups"}, {"frequency_cm-1": 810, "symmetry": "Bu (⊥ b)", "relative_intensity": 5, "raman_active": false, "kinetic_energy": "O 79%, H 20%", "motion": "stretches V–O"}, {"frequency_cm-1": 879, "symmetry": "Ag", "relative_intensity": null, "raman_active": true, "kinetic_energy": "H 88%", "motion": "turns OH groups"}, {"frequency_cm-1": 1055, "symmetry": "Au (∥ b)", "relative_intensity": 2, "raman_active": false, "kinetic_energy": "H 93%", "motion": "turns OH groups"}, {"frequency_cm-1": 1067, "symmetry": "Bg", "relative_intensity": null, "raman_active": true, "kinetic_energy": "H 92%", "motion": "turns OH groups"}, {"frequency_cm-1": 2918, "symmetry": "Ag", "relative_intensity": null, "raman_active": true, "kinetic_energy": "H 93%", "motion": "stretches O–H"}, {"frequency_cm-1": 2922, "symmetry": "Bu (⊥ b)", "relative_intensity": 100, "raman_active": false, "kinetic_energy": "H 93%", "motion": "stretches O–H"}]}, "structure": {"cell": {"a": 11.591, "b": 2.995, "c": 4.919, "beta": 92.39}, "sites": [["V", "4i", 0.1441, 0, 0.8905], ["O", "2a", 0, 0, 0], ["O", "4i", 0.3116, 0, 0.8629], ["O", "4i", 0.3698, 0, 0.3604], ["H", "4i", 0.3558, 0, 0.5601]], "relaxed_in": "r²SCAN+U+rVV10 (U = 1 eV on V)", "starting_structure": "a calculated one from the Materials Project"}, "ground_state": {"method": "r²SCAN+U+rVV10", "program": "dft", "energy_above_hull_meV_per_atom": 46, "magnetic_order": "ferromagnetic", "kind_of_order_is_decided_in_this_method": false}, "notes_on_the_results": {"notes": ["The Born charges, as means over directions and each element's atoms, are 5.47 for V, −2.55 for O and 0.90 for H. A line's dipole needn't follow from the mean Born charges, since their principal values run from 2.63 to 8.05 for V, from −8.51 to −0.58 for O and from 0.05 to 2.30 for H.", "A proton lies in a short hydrogen bond, which harmonic vibrations describe poorly.", "The remaining notes are on the crystal's structure and ground state.", "The magnetic order is undecided, since the lowest states are too close to rank with confidence.", "The gap depends on the order: in r²SCAN+U+rVV10 and on the same k-points, another state, with opposed spins and no net moment, has a gap that is 0.11 eV wider."]}, "run_times": {"this_property": ["r²SCAN+U+rVV10 finite-difference Γ-point phonons with their ground state (9 atoms, 288 k-points, spin-polarised): 2.7 min on 16 vCPUs (Intel Xeon).", "r²SCAN+U+rVV10 single point with Berry-phase polarisation, 19 runs (9 atoms, 1,352 k-points, spin-polarised): 17 s to 1.9 min each on 16 vCPUs (Intel Xeon), summing to 18 min.", "HSE06 single point (9 atoms, 120 k-points, spin-polarised): 33 min on 16 vCPUs (Intel Xeon).", "HSE06 DFPT permittivity and Born charges with their ground state (9 atoms, 120 k-points, further k-points of its own for the field's response, spin-polarised): 5.5 min on 16 vCPUs (Intel Xeon).", "Together these used 16 vCPU-hours."]}}